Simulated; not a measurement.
{"formula": "CoRhSe4", "space_group": "P2_1/c", "property": "plasma frequency and Fermi velocity", "method": {"name": "r²SCAN", "program": "The DFT code and BoltzTraP2 26.3.1", "known_error": "In our tests on 28 metals, its plasma frequencies missed the measured ones by 13% in the median and were mostly too high, most of all in the magnets Fe and FeSn, at 1.7 and 2.6 times the measured."}, "notes": ["BoltzTraP2 interpolated the bands from 5590 irreducible k-points. The sums over the Fermi surface are at 300 K, without spin–orbit coupling. The plasma frequency is Drude's, unscreened. All electrons are taken to have one mean free path λ, which isn't calculated. Correlations that make electrons heavier are left out.", "These are the figures of the magnetic order that is given, and can change much with that order.", "The remaining notes are on the crystal's structure and ground state.", "Without a U, r²SCAN can turn an insulating sulfide or selenide with moments into a metal, as r²SCAN did GaV₄S₈ in our tests, though most such metals had no gap in HSE06 either.", "r²SCAN can give a metal moments that are too large, or that the real one lacks, and can choose the wrong order."], "values": {"plasma_frequency_eV": 1.62, "rms_fermi_velocity_1e5_m_per_s": 2.76, "resistivity_times_mean_free_path_1e-16_ohm_m2": 57.0, "lowest_plasma_frequency_eV": 1.48, "highest_plasma_frequency_eV": 1.82, "resistivity_times_mean_free_path_along_best_axis_1e-16_ohm_m2": 47.2, "resistivity_times_mean_free_path_along_worst_axis_1e-16_ohm_m2": 66.2, "spin_polarisation_of_current_percent": 50}, "structure": {"cell": {"a": 6.006, "b": 5.979, "c": 5.978, "beta": 89.88}, "sites": [["Co", "2a", 0, 0, 0], ["Rh", "2d", 0.5, 0, 0.5], ["Se", "4e", 0.1146, 0.1181, 0.6199], ["Se", "4e", 0.3778, 0.6185, 0.6182]], "relaxed_in": "r²SCAN", "starting_structure": "a calculated one from the Alexandria database"}, "ground_state": {"method": "r²SCAN", "program": "dft", "energy_above_hull_meV_per_atom": 7, "magnetic_order": "ferromagnetic"}, "notes_on_the_results": {"notes": ["The plasma frequency is 1.82 eV at 13° from c, 1.54 along b and 1.48 at 13° from the normal to the bc plane, with a root mean square of 1.62.", "The resistivity times λ is 47.2 × 10⁻¹⁶ Ω m² at 19° from c, 61.2 along b and 66.2 at 19° from the normal to the bc plane, with a harmonic mean of 57.0.", "The mean plasma frequency is 1.40 eV for the majority spin and 0.81 eV for the minority spin, which add in squares. In these sums the two spins have 0.14 and 0.10 states per eV and atom, with root-mean-square velocities of 3.14 and 2.13 × 10⁵ m/s. With one relaxation time, the current's spin polarisation is 50%, in favour of the majority spin."]}, "run_times": {"this_property": ["r²SCAN single point with band energies, 21 runs (12 atoms, 392 k-points, spin-polarised): from 60 s (bands at 275 k-points) to 2.2 min (bands at 358 k-points) on 16 vCPUs (Intel Xeon), summing to 33 min.", "BoltzTraP2, band interpolation and Boltzmann transport, 4 runs (12 atoms): from 3 s (8 bands, 275 irreducible k-points) to 18 s (9 bands, 1,952 irreducible k-points) on 4 vCPUs (AMD EPYC), summing to 32 s.", "BoltzTraP2, band interpolation and Boltzmann transport (12 atoms, 9 bands, 5,590 irreducible k-points): 77 s on 32 vCPUs (Intel Xeon).", "Together these used 9.5 vCPU-hours."]}}